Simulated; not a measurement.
{"formula": "MgZn4S5", "space_group": "P3m1", "property": "surface energy and band edges", "of": {"face": "(0 1 -1 1)", "terminations": ["S, with Mg at 0.42 Å, half a plane of S at 0.68 Å and Zn at 1.08 Å beneath it as cut", "half a plane of S, with Zn at 0.24 Å, S at 0.65 Å and Zn at 0.90 Å beneath it as cut"]}, "method": {"name": "r²SCAN on a slab", "program": "dft"}, "notes": ["The cut isn't flat, but goes round some atoms.", "The slab's two sides differ, so its energy and stress are their means, and any pair of numbers is in the order of the terminations.", "The slab is bare and stoichiometric. A learned potential (PET-OMat) chose its cut.", "The remaining notes are on the crystal's structure and ground state.", "The gap in r²SCAN is typically 20 to 30% too narrow, by our tests."], "caution": "Some of these results are doubtful; see the notes after them.", "values": {"mean_surface_energy_J_per_m2": null, "ionisation_energy_eV": null, "electron_affinity_eV": null}, "structure": {"cell": {"a": 3.844, "c": 31.549}, "sites": [["Mg", "1a", 0, 0, 0], ["Mg", "1a", 0, 0, 0.2048], ["Zn", "1a", 0, 0, 0.4055], ["Zn", "1a", 0, 0, 0.6023], ["Zn", "1a", 0, 0, 0.7991], ["Zn", "1b", "1/3", "2/3", 0.1022], ["Zn", "1b", "1/3", "2/3", 0.3071], ["Zn", "1b", "1/3", "2/3", 0.5039], ["Zn", "1b", "1/3", "2/3", 0.7007], ["Zn", "1b", "1/3", "2/3", 0.8974], ["S", "1a", 0, 0, 0.1269], ["S", "1a", 0, 0, 0.3313], ["S", "1a", 0, 0, 0.5281], ["S", "1a", 0, 0, 0.725], ["S", "1a", 0, 0, 0.9221], ["S", "1b", "1/3", "2/3", 0.0283], ["S", "1b", "1/3", "2/3", 0.2331], ["S", "1b", "1/3", "2/3", 0.4297], ["S", "1b", "1/3", "2/3", 0.6266], ["S", "1b", "1/3", "2/3", 0.8233]], "relaxed_in": "r²SCAN", "starting_structure": "a calculated one from the Alexandria database", "slab": {"atoms": 120, "thickness_A": 19.9, "surface_cell": {"a": 3.84, "b": 31.78, "gamma": 93.5}}}, "ground_state": {"method": "r²SCAN", "program": "dft", "energy_above_hull_meV_per_atom": 18, "magnetic_order": "none"}, "notes_on_the_results": {"notes": ["As cut, the slab has an electric field inside, from a polar cut or from charge that passes between its sides, and it wasn't relaxed. Another termination of this face needn't have one. Such a field tilts a slab's levels, and makes its energy depend on its thickness. So its figures are unreliable, and none is given as a value.", "The cut breaks 6.6 Zn–S (2.35 Å) and 2.5 Mg–S (2.39 to 2.46 Å) bonds per nm², for the two new faces together."], "on_the_method": {"known_error": "None applies, since it gives no value."}}, "run_times": {"this_property": ["The learned potential PET-OMat, first guess at the structure, which DFT may not use (20 atoms): 7 s on 4 vCPUs (Intel Xeon).", "The learned potential PET-OMat, screening and relaxations of candidate slabs, 4 runs (at most 128 atoms): from 61 s (1 face) to 3.4 min (15 faces) on 16 vCPUs, summing to 7.5 min.", "r²SCAN relaxation in a fixed cell (120 atoms, 3 k-points, cell with vacuum, 4 steps): 5 s on one H100 GPU.", "r²SCAN relaxation in a fixed cell, 3 runs (cell with vacuum): from 55 s (80 atoms, 5 k-points, 4 steps) to 3.9 min (180 atoms, 3 k-points, 5 steps) on 16 vCPUs (AMD EPYC), summing to 6.9 min.", "r²SCAN single point, 4 runs: from 28 s (20 atoms, 52 k-points) to 7.2 min (120 atoms, 4 k-points, cell with vacuum) on 4 vCPUs, summing to 8.9 min.", "r²SCAN single point, 6 runs: from 50 s (80 atoms, 6 k-points, cell with vacuum) to 8.3 min (120 atoms, 30 k-points, cell with vacuum) on 16 vCPUs (AMD EPYC), summing to 18 min.", "r²SCAN single point with band energies, 2 runs (cell with vacuum): 4.0 min (120 atoms, 6 k-points, bands at 15 k-points) and 7.5 min (180 atoms, 4 k-points, bands at 11 k-points) on 16 vCPUs (AMD EPYC).", "HSE06 single point (20 atoms, 36 k-points): 25 s on 16 vCPUs (AMD EPYC).", "r²SCAN single point with band energies (20 atoms, 36 k-points, bands at 1 k-point): 19 s on 4 vCPUs (AMD EPYC).", "r²SCAN single point, 6 runs: from 27 s (80 atoms, 4 k-points, cell with vacuum) to 8.7 min (120 atoms, 30 k-points, cell with vacuum) on 16 vCPUs (AMD EPYC), summing to 14 min.", "r²SCAN single point (20 atoms, 48 k-points): 33 s on 4 vCPUs (AMD EPYC).", "HSE06 single point, 2 runs (cell with vacuum): 4.9 min (80 atoms, 4 k-points) and 5.4 min (120 atoms, 2 k-points) on 16 vCPUs (AMD EPYC).", "Together these used 19 vCPU-hours and 5 s of an H100.", "These runs were for 4 cuts of its faces together."]}}